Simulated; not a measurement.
{"material": "amorphous SiO₂/largely crystalline HfO₂ with an oxide layer of 50% Al and 50% Tc", "family": "dipole layers between amorphous silica and largely crystalline hafnia", "design": {"dopant": "Tc", "codopant": "Al", "share": 50}, "added_cations_1e14_per_cm2": {"Al": 3.63, "Tc": 3.63}, "method": "Learned potentials made this structure. NEP89 quenched the two films, and PET-MAD relaxed them, and then, with every mass set to 25 u, melted the middle of the stack at 5000 K, held it at 3200 K for 4.5 ps, cooled it to 1400 K in 9 ps and then to 100 K, and relaxed it. r²SCAN at 500 eV (PAW, Γ point, dipole correction) then relaxed it for up to 12 steps, towards 0.12 eV/Å. Atoms tagged 0 stayed where the potentials put them, and those tagged 2 moved as one body. The undoped stacks' and crystalline oxides' values were calculated beforehand in the DFT code, with the same PAW files. A threshold shift is the vacuum step of a blank, which is the same stack with a layer of HfO₂, less this stack's. In trials with Tc alone, no chain of bonds joined the silica to the hafnia in 8 of 11 cells. The shift of such a cell is that of two separate faces with the oxide between them, and not of a bonded gate stack.", "check_against_measurements": "This method missed its check: for six elements, differences between mean shifts were 0.32 V off, where 0.25 was allowed and predicting no change gives 0.44. That supports a large change's direction, and not its size. The other quantities are unchecked. Measured with Al alone, in other stacks: +40 mV for each 10¹⁴/cm² (Suarez-Segovia et al., IEEE Electron Device Letters), and +0.12 V for 0.56 nm of its oxide (Zheng et al., IEEE Transactions on Electron Devices, 2022). No measured shift was compared for Tc.", "limits": "There is no silicon channel, gate metal or fixed charge, and the layer was put at the interface by hand. The potentials have no explicit long-range electrostatics. PET-MAD's energies favour large dipoles more than r²SCAN's do, so it probably exaggerates differences between layers. The slab's free faces can set its gap. The melt's height is fixed by an assumed volume for each oxide, which the added thickness mostly repeats.", "note": "This is one small glass. Its step scatters from glass to glass by 0.6 to 1.2 V, depending on the layer, so only the mean of many is a prediction. A state's shares are as the DFT code divides it among the atoms, and another division would give other shares.", "zero_of_the_shifts": "The blank only adds HfO₂ to HfO₂, which should shift nothing, yet its vacuum step lies 0.26 ± 0.05 V from that of the stack with no layer, for an unknown cause. So the zero of these shifts is unsure by about that much, and those from the blank were mostly more negative than the measured ones.", "r2SCAN": {"vacuum_step_hafnia_less_silica_eV": -1.33, "slab_gap_eV": 1.611, "highest_filled_state_shares": {"O": 0.96, "Si": 0.0, "Hf": 0.04, "Al": 0.0, "Tc": 0.0}, "lowest_empty_state_shares": {"O": 0.5, "Si": 0.0, "Hf": 0.02, "Al": 0.01, "Tc": 0.48}, "threshold_shift_V": -0.098, "largest_force_left_eV_per_angstrom": 0.852, "dopants": {"Al": {"effective_coordination_number": 3.89, "oxygen_bond_angstrom": 1.763, "share_of_its_oxygens_on_Si": 0.44, "share_of_its_oxygens_on_Hf": 0.31}, "Tc": {"effective_coordination_number": 4.0, "oxygen_bond_angstrom": 1.725, "share_of_its_oxygens_on_Si": 0.0, "share_of_its_oxygens_on_Hf": 0.35}}, "Si_O_Si_bridges": 43, "oxygens_on_one_Si": 10, "O_O_bonds": 0}, "structure_from_the_learned_potentials": {"cell_angstrom": [10.5, 10.5, 30.0], "elements": "O Si Si Si O O O Si O O O Si Si O Si O Si Si Si O Si O O Si O O O Si Si O O O O O Si O O Si O O Si O O O O Si O O Si O O O O Si O Si O O O Si Si O O Si O O O O O O O O O O O O O O O Hf O O O Hf O O O Hf O O Hf O Hf O O O O Hf O O O Hf O O Hf O O Hf Hf Hf O O O Hf O Hf O O O O O Hf Hf Hf Hf O O O Hf Hf O O Hf O O O Hf Hf Hf O Hf O O O O O O Al Al Al O O O O O O O Al Tc Tc O O O O O Tc O O Tc O O O", "tags": "0011110000011011100100011010011000111010011111001101010011111000110111101221211111121212122121112112222112212112212122121212211112221222112122211111111111111111111111111111", "positions_angstrom": [[3.377, 3.662, 5.687], [4.443, 4.417, 6.671], [7.35, 6.784, 8.723], [2.236, 10.152, 12.011], [8.767, 1.536, 13.928], [9.304, 5.567, 12.101], [4.053, 10.207, 8.136], [3.452, 9.07, 7.133], [10.32, 10.194, 5.501], [0.429, 7.787, 6.784], [9.6, 4.135, 6.998], [2.348, 7.213, 13.319], [3.806, 0.202, 9.649], [0.727, 4.237, 5.043], [5.2, 0.08, 12.067], [3.944, 1.808, 9.676], [0.172, 5.207, 12.898], [1.226, 7.245, 8.132], [0.24, 4.218, 8.117], [3.285, 3.341, 13.183], [5.361, 7.169, 6.615], [0.87, 9.965, 7.956], [9.397, 2.346, 5.01], [9.52, 8.515, 9.677], [0.356, 1.609, 9.766], [4.699, 8.564, 6.229], [6.048, 1.376, 11.756], [9.644, 3.925, 5.412], [10.428, 0.563, 8.631], [1.338, 4.606, 11.942], [9.393, 10.112, 9.453], [4.219, 6.012, 6.548], [7.773, 5.666, 7.643], [6.551, 6.678, 5.623], [9.797, 2.662, 10.417], [5.952, 3.439, 10.156], [10.056, 3.987, 9.537], [0.819, 9.331, 6.455], [3.628, 0.512, 12.695], [2.749, 7.837, 7.97], [1.814, 3.294, 5.89], [8.464, 7.937, 8.601], [2.408, 8.617, 12.47], [2.731, 7.497, 14.842], [7.278, 3.335, 12.609], [2.935, 4.547, 12.161], [6.019, 4.172, 6.278], [0.948, 5.666, 8.228], [8.265, 6.724, 11.612], [4.887, 9.947, 10.614], [9.992, 1.498, 7.377], [0.84, 6.624, 13.331], [1.41, 1.772, 5.479], [4.402, 3.368, 9.665], [2.364, 9.515, 6.005], [7.235, 5.285, 6.133], [8.006, 3.873, 15.043], [0.998, 0.482, 12.55], [0.5, 7.876, 9.45], [7.578, 2.669, 14.094], [6.899, 2.633, 11.204], [4.112, 3.984, 8.196], [5.928, 7.349, 8.143], [10.37, 1.303, 5.796], [7.399, 6.266, 10.276], [10.155, 2.866, 11.938], [1.483, 3.366, 7.488], [9.07, 8.08, 11.166], [2.41, 10.291, 10.399], [8.228, 2.236, 10.352], [3.56, 4.257, 10.708], [8.346, 4.826, 5.017], [1.481, 1.769, 21.281], [3.47, 5.438, 23.173], [10.469, 0.187, 23.17], [8.781, 1.55, 21.396], [6.968, 7.965, 22.982], [5.494, 4.749, 14.308], [5.479, 8.998, 19.886], [3.663, 8.071, 20.772], [5.192, 6.871, 21.356], [8.396, 9.209, 20.756], [4.153, 5.774, 16.635], [10.47, 3.964, 24.558], [0.411, 4.619, 20.059], [8.718, 2.67, 24.93], [5.722, 0.69, 17.664], [1.719, 1.3, 23.452], [3.223, 10.032, 20.338], [5.218, 7.922, 24.938], [3.47, 3.962, 24.555], [10.317, 7.052, 19.303], [5.221, 1.299, 23.452], [1.406, 6.321, 17.324], [1.848, 6.994, 21.183], [10.315, 8.611, 16.587], [3.468, 2.711, 22.969], [8.944, 5.545, 19.216], [5.476, 5.473, 18.846], [1.723, 5.11, 24.989], [3.469, 0.184, 23.167], [8.719, 6.556, 23.47], [1.718, 2.67, 24.923], [5.61, 1.13, 21.153], [0.093, 1.976, 13.582], [8.72, 10.367, 24.986], [10.47, 5.44, 23.177], [6.986, 7.815, 20.701], [10.468, 9.219, 24.565], [2.396, 0.704, 16.652], [3.24, 7.285, 18.953], [5.219, 2.669, 24.924], [10.462, 2.715, 22.971], [10.295, 2.989, 20.97], [5.22, 5.109, 24.988], [1.576, 6.065, 19.308], [10.46, 7.966, 22.983], [8.716, 7.924, 24.944], [10.498, 4.196, 14.238], [6.968, 2.713, 22.97], [9.362, 6.448, 15.123], [8.719, 1.303, 23.455], [7.147, 2.436, 20.818], [5.221, 6.551, 23.466], [6.971, 3.962, 24.558], [8.709, 6.65, 21.371], [8.378, 4.003, 20.483], [3.164, 1.323, 18.422], [4.892, 0.354, 19.432], [3.469, 9.218, 24.561], [6.971, 5.438, 23.174], [1.72, 10.365, 24.983], [10.071, 8.25, 20.935], [5.218, 10.365, 24.984], [1.716, 7.923, 24.936], [8.721, 5.111, 24.99], [2.854, 7.429, 16.805], [1.592, 0.651, 19.653], [6.969, 9.217, 24.564], [0.669, 9.546, 20.032], [1.719, 6.552, 23.466], [6.97, 0.185, 23.17], [3.467, 7.963, 22.981], [9.299, 2.081, 16.49], [10.372, 1.905, 19.315], [10.242, 8.914, 13.924], [1.677, 1.601, 14.851], [6.666, 8.343, 13.829], [3.257, 1.837, 13.997], [9.342, 4.711, 15.689], [7.483, 6.822, 19.082], [5.849, 9.628, 13.12], [2.967, 4.343, 18.808], [5.221, 3.382, 16.949], [2.87, 9.39, 16.919], [7.798, 8.82, 15.157], [7.874, 1.87, 18.885], [5.554, 1.682, 16.264], [5.536, 5.887, 15.524], [9.246, 1.212, 17.932], [4.001, 1.384, 15.512], [5.47, 7.513, 14.862], [3.337, 6.053, 12.693], [7.332, 7.129, 12.842], [5.305, 2.968, 19.625], [4.651, 4.091, 18.473], [9.355, 4.824, 17.435], [0.657, 0.588, 17.593], [9.461, 8.196, 15.213], [6.386, 1.86, 14.785], [8.64, 10.184, 17.649], [6.945, 5.812, 16.421]]}, "structure_after_r2SCAN": {"cell_angstrom": [10.5, 10.5, 30.0], "elements": "O Si Si Si O O O Si O O O Si Si O Si O Si Si Si O Si O O Si O O O Si Si O O O O O Si O O Si O O Si O O O O Si O O Si O O O O Si O Si O O O Si Si O O Si O O O O O O O O O O O O O O O Hf O O O Hf O O O Hf O O Hf O Hf O O O O Hf O O O Hf O O Hf O O Hf Hf Hf O O O Hf O Hf O O O O O Hf Hf Hf Hf O O O Hf Hf O O Hf O O O Hf Hf Hf O Hf O O O O O O Al Al Al O O O O O O O Al Tc Tc O O O O O Tc O O Tc O O O", "tags": "0011110000011011100100011010011000111010011111001101010011111000110111101221211111121212122121112112222112212112212122121212211112221222112122211111111111111111111111111111", "positions_angstrom": [[3.377, 3.662, 5.687], [4.443, 4.417, 6.671], [7.358, 6.796, 8.704], [2.303, 10.266, 12.028], [8.924, 1.759, 14.04], [9.324, 5.601, 12.048], [4.053, 10.207, 8.136], [3.452, 9.07, 7.133], [10.32, 10.194, 5.501], [0.429, 7.787, 6.784], [9.6, 4.135, 6.998], [2.328, 7.347, 13.294], [3.861, 0.27, 9.634], [0.727, 4.237, 5.043], [5.278, 0.21, 12.038], [4.004, 1.875, 9.677], [0.222, 5.35, 12.821], [1.226, 7.245, 8.132], [0.24, 4.218, 8.117], [3.255, 3.451, 13.142], [5.361, 7.169, 6.615], [0.87, 9.965, 7.956], [9.397, 2.346, 5.01], [9.517, 8.524, 9.67], [0.386, 1.596, 9.765], [4.699, 8.564, 6.229], [6.01, 1.587, 11.798], [9.644, 3.925, 5.412], [10.428, 0.563, 8.631], [1.379, 4.778, 11.832], [9.395, 10.121, 9.458], [4.219, 6.012, 6.548], [7.773, 5.666, 7.643], [6.551, 6.678, 5.623], [9.848, 2.658, 10.431], [6.04, 3.517, 10.099], [10.06, 3.973, 9.531], [0.819, 9.331, 6.455], [3.721, 0.595, 12.709], [2.749, 7.837, 7.97], [1.814, 3.294, 5.89], [8.47, 7.95, 8.582], [2.492, 8.725, 12.442], [2.657, 7.638, 14.824], [7.424, 3.457, 12.56], [2.962, 4.672, 12.123], [6.019, 4.172, 6.278], [0.948, 5.666, 8.228], [8.26, 6.732, 11.578], [4.984, 10.066, 10.589], [9.992, 1.498, 7.377], [0.804, 6.821, 13.207], [1.41, 1.772, 5.479], [4.47, 3.432, 9.668], [2.364, 9.515, 6.005], [7.235, 5.285, 6.133], [8.11, 4.15, 14.98], [1.07, 0.564, 12.6], [0.494, 7.877, 9.452], [7.724, 2.89, 14.081], [6.965, 2.737, 11.19], [4.112, 3.984, 8.196], [5.928, 7.349, 8.143], [10.37, 1.303, 5.796], [7.406, 6.269, 10.248], [10.27, 2.904, 11.928], [1.483, 3.366, 7.488], [9.043, 8.105, 11.157], [2.484, 10.385, 10.417], [8.279, 2.219, 10.386], [3.677, 4.361, 10.717], [8.346, 4.826, 5.017], [1.652, 1.983, 21.267], [3.626, 5.737, 23.145], [10.625, 0.486, 23.142], [8.933, 1.815, 21.341], [7.124, 8.264, 22.955], [5.566, 4.751, 14.104], [5.641, 9.2, 19.856], [3.814, 8.306, 20.75], [5.341, 7.107, 21.333], [8.534, 9.462, 20.66], [4.134, 5.82, 16.3], [10.626, 4.263, 24.531], [0.644, 4.801, 19.958], [8.874, 2.969, 24.902], [5.96, 0.995, 17.698], [1.875, 1.599, 23.425], [3.401, 10.265, 20.364], [5.374, 8.221, 24.911], [3.626, 4.261, 24.528], [10.482, 7.282, 19.35], [5.377, 1.598, 23.425], [1.511, 6.612, 17.324], [2.026, 7.232, 21.178], [9.6, 8.463, 17.222], [3.624, 3.01, 22.942], [9.107, 5.803, 19.229], [5.502, 6.14, 18.362], [1.879, 5.409, 24.962], [3.625, 0.483, 23.139], [8.875, 6.855, 23.442], [1.874, 2.969, 24.896], [5.761, 1.525, 20.945], [0.24, 2.151, 13.632], [8.876, 10.666, 24.959], [10.626, 5.739, 23.15], [7.131, 8.045, 20.697], [10.624, 9.518, 24.538], [2.607, 0.889, 16.613], [3.385, 7.551, 18.91], [5.375, 2.968, 24.897], [10.618, 3.014, 22.944], [10.497, 3.225, 20.931], [5.376, 5.408, 24.961], [1.738, 6.332, 19.308], [10.616, 8.266, 22.956], [8.872, 8.222, 24.917], [10.643, 4.357, 14.172], [7.124, 3.012, 22.942], [9.539, 6.562, 15.169], [8.875, 1.602, 23.428], [7.34, 2.793, 20.835], [5.377, 6.85, 23.439], [7.127, 4.261, 24.53], [8.867, 6.938, 21.364], [8.651, 4.281, 20.546], [3.359, 1.487, 18.403], [5.063, 0.526, 19.387], [3.625, 9.517, 24.534], [7.127, 5.737, 23.147], [1.876, 10.664, 24.956], [10.21, 8.544, 20.913], [5.374, 10.664, 24.957], [1.872, 8.222, 24.909], [8.877, 5.41, 24.963], [3.02, 7.591, 16.754], [1.787, 0.873, 19.641], [7.125, 9.516, 24.537], [0.863, 9.764, 19.971], [1.875, 6.852, 23.439], [7.126, 0.484, 23.142], [3.623, 8.262, 22.954], [9.974, 2.8, 16.332], [10.592, 2.132, 19.263], [10.579, 9.133, 14.768], [1.856, 1.695, 14.834], [6.725, 8.418, 13.698], [3.406, 1.973, 13.977], [9.516, 4.768, 15.729], [7.557, 6.961, 19.117], [6.051, 9.797, 13.034], [3.26, 4.677, 18.849], [5.438, 3.625, 17.064], [3.074, 9.568, 16.816], [7.776, 8.807, 15.076], [8.234, 2.436, 18.596], [5.729, 1.953, 16.285], [5.501, 6.012, 15.19], [9.584, 1.775, 17.68], [4.182, 1.637, 15.516], [5.333, 7.625, 14.512], [3.336, 6.155, 12.743], [7.3, 7.1, 12.796], [5.804, 3.931, 19.835], [4.941, 4.575, 18.465], [9.375, 5.118, 17.44], [0.844, 0.837, 17.525], [9.39, 8.255, 15.576], [6.535, 2.105, 14.8], [8.842, 10.91, 17.093], [6.884, 6.074, 16.117]]}, "run_times": ["melt and quench of 2 cells with the learned potential PET-MAD, 64 runs (172 atoms): 3,551 to 6,414 s each on 4 vCPUs (AMD EPYC, Intel Xeon).", "r²SCAN relaxation, 128 runs (172 atoms): 168 to 1,793 s each on 16 vCPUs (AMD EPYC, Intel Xeon).", "HSE06 single point, 2 runs (172 atoms): 1,101 to 1,253 s each on 16 vCPUs (AMD EPYC, Intel Xeon)."]}